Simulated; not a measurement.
{"film": "amorphous Y₂Si₂O₇", "guest": "Ru", "method": "Plane-wave PAW DFT in our DFT code, at Γ, in fixed periodic cells with one added atom of the guest. Many starts were proposed by a learned potential, and r²SCAN found every structure here, with a cutoff of 330 eV, coarse grids and a held total spin. Energies are single points at those structures, with a free spin and the program's search for lower electronic states, in r²SCAN, r²SCAN+rVV10 and PBEsol at 570 eV, and in HSE06 and DD-PBE0 at 510 eV. (The cutoffs are smooth, and the program's warnings quote their upper ends, 10% higher.) Another method may prefer another site, spin or path than r²SCAN's. DD-PBE0 is PBE0 with 1/ε∞ of exact exchange, here 0.32. A full shell with a wide gap was tested for a magnetic state only in r²SCAN. There is no spin–orbit coupling, and no thermal or zero-point term. A cell's highest filled and lowest empty Kohn–Sham levels are given where they lie at the guest, shifted for its images, which can put them outside the gap.", "cells": "The film is modelled by 5 periodic cells, with no surface, which were chosen from 8 for a low energy and a wide gap. They were quenched from the melt, with springs to keep hot anions from pairing: 5 by the learned potential NEP89, under 1 GPa, at a median of about 9 K/ps. The learned potential PET-MAD-S 1.6 then annealed each briefly and kept whichever of 210 or more local disturbances lowered it, and r²SCAN+rVV10 relaxed it to zero stress. This record uses 2 of them.", "check_against_measurements": "We found no measured energy of solution or charge level to check these against. Ten ions' bonds in silica, two silicate glasses and As₂Se₃ were a mean of 3.7% from those in X-ray absorption, and mostly too long, which missed our mark of 3%. The measured ions have compensating charges nearby, which these lack, and six are in a glass of another composition.", "known_errors": "Cells scatter by a median 0.14 eV, and in 10 trials another seed's first search moved the stablest energy by a mean of 0.15 eV (each about 6% of a typical one), and at worst by 0.65 eV. In cells four times as large, 9 energies at charge +1 moved by a mean of 0.02 eV (about 1%), 16 at +2 by 0.10 eV (2%), and 10 at higher charges by 0.25 eV (5%), and at worst by 0.53 eV. About a tenth of charged sites have a potential that is centred away from the guest, and can be further off. VASP's r²SCAN, at the same structures, differed from 21 energies of solution by a mean of 0.04 eV (1.5%). A search twice as hard found a site over 0.1 eV lower for 16 of 81 charges, and ended that much higher for 3. Real films have rarer and deeper sites, and other defects, than a few small cells do, and their density may differ.", "film_alone": {"atoms_in_a_cell": {"O": 70, "Si": 20, "Y": 20}, "density_g_per_cm3": 4.04, "r²SCAN_permittivity_at_Γ_as_a_median_of_three_cells": {"static": 10.99, "optical": 3.09}, "gap_at_Γ_eV": {"r²SCAN": 4.9, "r²SCAN+rVV10": 4.79, "PBEsol": 4.26, "HSE06": 6.02, "DD-PBE0": 7.46}}, "definitions": "An energy of solution is that of moving one atom from its own crystal (hcp Ru, relaxed in each semilocal method on a dense mesh), or from the vacuum, to the lowest site found in a cell. Any electrons go to or from the middle of that method's gap. A real contact sets another Fermi level, and each eV higher adds the charge × 1 eV, so a negative energy needn't mean that the metal dissolves. A charge is the whole cell's, and needn't be the guest's oxidation state. Its images are corrected by Kumagai and Oba's scheme. Charges from −1 to +4 were tried. A learned potential relaxed over 100 starts in a cell, in its voids and its bonds, and at each charge r²SCAN relaxed the lowest few and some others. In cell 1 r²SCAN also started from low sites found there for Ir, Rh and W. In cell 2 r²SCAN also started from low sites found there for Al, Co and Rh. The guest replaces no atom, so a slow reaction with the film could end lower. A charge has values only if r²SCAN leaves no loose electron, hole or spin in the film in at least half of the cells, though the film's own bonds may take up or give a pair of electrons. A level under 0 or over the gap lies in a band. Two of the film's atoms count as bonded up to 0.33 Å over their covalent radii's sum, unless both are Si, Ge, B or P and they share two or more N, O or C neighbours. A bond is listed as broken or made only if their distance also changes by over 0.5 Å, and a metal's contacts with metals, Si or Ge aren't listed.", "stablest_charge_at_mid-gap": {"r²SCAN": "+2", "r²SCAN+rVV10": "+2", "PBEsol": "+2", "HSE06": "+2"}, "references'_moments_μB": {"the_free_atom": 4.0}, "mean_charge_levels_over_the_valence_edge_eV": {"r²SCAN": {"+4/+3": 1.06, "+3/+2": 2.22, "+2/+1": 2.75, "+1/0": 3.35, "0/−1": 3.54}, "r²SCAN+rVV10": {"+4/+3": 1.06, "+3/+2": 2.22, "+2/+1": 2.74, "+1/0": 3.34, "0/−1": 3.51}, "PBEsol": {"+4/+3": 1.02, "+3/+2": 1.94, "+2/+1": 2.27, "+1/0": 2.8, "0/−1": 3.24}, "HSE06": {"+4/+3": 1.66, "+3/+2": 3.0, "+2/+1": 3.58, "+1/0": 4.27, "0/−1": 4.46}, "DD-PBE0": {"+4/+3": 2.38, "+3/+2": 3.81, "+2/+1": 4.48, "+1/0": 5.2, "0/−1": 5.29}}, "methods_agree_on": {"the_stablest_charge": false, "the_sign_from_its_crystal": true, "the_sign_from_the_free_atom": true}, "by_charge": {"−1": {"mean_from_its_crystal_eV": {"r²SCAN": 4.62, "r²SCAN+rVV10": 4.57, "PBEsol": 4.87}, "mean_from_the_free_atom_eV": {"r²SCAN": -1.66, "r²SCAN+rVV10": -2.1, "PBEsol": -2.9, "HSE06": -0.57, "DD-PBE0": -0.22}, "r²SCAN_lowest_sites": {"cell 1": {"charge_correction_in_that_eV": 0.15, "film's_bonds_changed": {"broken": {"Y–O": 7, "Si–O": 1}, "made": {"Y–O": 7}}, "neighbours_Å": "O 1.99, O 2.15, Si 2.19, O 2.69, Y 2.98", "guest's_Bader_charge_e": -0.33, "cell's_moment_μB": 1.0, "guest's_Hirshfeld_moment_μB": 0.9, "highest_filled_level": {"over_the_film's_valence_edge_eV": 3.28, "share_on_the_guest": 0.69}, "lowest_empty_level": {"over_the_film's_valence_edge_eV": 4.56, "share_on_the_guest": 0.7}}, "cell 2": {"from_its_crystal_eV": 4.89, "charge_correction_in_that_eV": 0.1, "film's_bonds_changed": {"broken": {"Y–O": 3, "Si–O": 1}, "made": {"Y–O": 6}}, "neighbours_Å": "O 2.00, O 2.10, Si 2.21, O 2.36, O 2.54", "guest's_Bader_charge_e": -0.36, "cell's_moment_μB": 1.0, "guest's_Hirshfeld_moment_μB": 0.85, "highest_filled_level": {"over_the_film's_valence_edge_eV": 2.4, "share_on_the_guest": 0.73}, "lowest_empty_level": {"over_the_film's_valence_edge_eV": 4.42, "share_on_the_guest": 0.6}}}}, "0": {"mean_from_its_crystal_eV": {"r²SCAN": 3.52, "r²SCAN+rVV10": 3.46, "PBEsol": 3.76}, "mean_from_the_free_atom_eV": {"r²SCAN": -2.75, "r²SCAN+rVV10": -3.21, "PBEsol": -4.01, "HSE06": -2.02, "DD-PBE0": -1.78}, "r²SCAN_lowest_sites": {"cell 1": {"film's_bonds_changed": {"broken": {"Y–O": 9, "Si–O": 1}, "made": {"Y–O": 9}}, "neighbours_Å": "O 2.03, O 2.15, O 2.21, Si 2.23, O 2.34", "guest's_Bader_charge_e": 0.18, "cell's_moment_μB": 0, "highest_filled_level": {"over_the_film's_valence_edge_eV": 2.88, "share_on_the_guest": 0.73}, "lowest_empty_level": {"over_the_film's_valence_edge_eV": 4.56, "share_on_the_guest": 0.5}}, "cell 2": {"from_its_crystal_eV": 3.63, "film's_bonds_changed": {"broken": {"Y–O": 19, "Si–O": 1}, "made": {"Y–O": 19, "Si–O": 2}}, "guest's_Bader_charge_e": 0.37, "cell's_moment_μB": 0, "highest_filled_level": {"over_the_film's_valence_edge_eV": 3.44, "share_on_the_guest": 0.77}}}}, "+1": {"mean_from_its_crystal_eV": {"r²SCAN": 2.63, "r²SCAN+rVV10": 2.52, "PBEsol": 3.09}, "mean_from_the_free_atom_eV": {"r²SCAN": -3.65, "r²SCAN+rVV10": -4.15, "PBEsol": -4.68, "HSE06": -3.28, "DD-PBE0": -3.25}, "r²SCAN_lowest_sites": {"cell 2": {"from_its_crystal_eV": 2.53, "charge_correction_in_that_eV": 0.15, "film's_bonds_changed": {"broken": {"Y–O": 20, "Si–O": 1}, "made": {"Y–O": 20, "Si–O": 2}}, "neighbours_Å": "O 2.03, O 2.06, O 2.07, O 2.12, Y 2.61", "guest's_Bader_charge_e": 0.75, "cell's_moment_μB": 1.0, "guest's_Hirshfeld_moment_μB": 0.91, "highest_filled_level": {"over_the_film's_valence_edge_eV": 2.43, "share_on_the_guest": 0.77}, "lowest_empty_level": {"over_the_film's_valence_edge_eV": 3.5, "share_on_the_guest": 0.76}}}}, "+3": {"mean_from_its_crystal_eV": {"r²SCAN+rVV10": 2.34, "PBEsol": 3.14}, "mean_from_the_free_atom_eV": {"r²SCAN": -3.72, "r²SCAN+rVV10": -4.33, "PBEsol": -4.62, "HSE06": -3.84, "DD-PBE0": -4.08}, "r²SCAN_lowest_sites": {"cell 1": {"charge_correction_in_that_eV": 1.16, "film's_bonds_changed": {"broken": {"Y–O": 10, "Si–O": 1}, "made": {"Y–O": 6, "Si–O": 1}}, "neighbours_Å": "O 1.90, O 2.00, O 2.09, O 2.13, O 2.14", "guest's_Bader_charge_e": 1.44, "cell's_moment_μB": 1.0, "guest's_Hirshfeld_moment_μB": 0.78, "highest_filled_level": {"over_the_film's_valence_edge_eV": 1.07, "share_on_the_guest": 0.68}, "lowest_empty_level": {"over_the_film's_valence_edge_eV": 2.17, "share_on_the_guest": 0.68}}, "cell 2": {"charge_correction_in_that_eV": 0.62, "film's_bonds_changed": {"broken": {"Y–O": 29, "Si–O": 1}, "made": {"Y–O": 23, "Si–O": 2}}, "guest's_Bader_charge_e": 1.61, "cell's_moment_μB": 3.0, "guest's_Hirshfeld_moment_μB": 2.32, "highest_filled_level": {"over_the_film's_valence_edge_eV": 0.7, "share_on_the_guest": 0.77}, "lowest_empty_level": {"over_the_film's_valence_edge_eV": 2.18, "share_on_the_guest": 0.71}}}}, "+4": {"mean_from_its_crystal_eV": {"r²SCAN": 3.94, "r²SCAN+rVV10": 3.68, "PBEsol": 4.26}, "mean_from_the_free_atom_eV": {"r²SCAN+rVV10": -2.99, "PBEsol": -3.51, "HSE06": -2.5, "DD-PBE0": -2.73}, "r²SCAN_lowest_sites": {"cell 1": {"charge_correction_in_that_eV": 2.06, "film's_bonds_changed": {"broken": {"Y–O": 9, "Si–O": 1}, "made": {"Y–O": 5, "Si–O": 1}}, "neighbours_Å": "O 1.84, O 1.86, O 2.06, O 2.07, O 2.08", "guest's_Bader_charge_e": 1.78, "cell's_moment_μB": 2.0, "guest's_Hirshfeld_moment_μB": 1.41, "highest_filled_level": {"over_the_film's_valence_edge_eV": -0.26, "share_on_the_guest": 0.69}, "lowest_empty_level": {"over_the_film's_valence_edge_eV": 1.17, "share_on_the_guest": 0.64}}, "cell 2": {"charge_correction_in_that_eV": 1.34, "film's_bonds_changed": {"broken": {"Y–O": 24, "Si–O": 1}, "made": {"Y–O": 20, "Si–O": 2}}, "neighbours_Å": "O 1.89, O 2.00, O 2.01, O 2.08, O 2.13, O 2.15", "guest's_Bader_charge_e": 1.87, "cell's_moment_μB": 2.0, "guest's_Hirshfeld_moment_μB": 1.42, "highest_filled_level": {"over_the_film's_valence_edge_eV": -0.31, "share_on_the_guest": 0.69}, "lowest_empty_level": {"over_the_film's_valence_edge_eV": 0.89, "share_on_the_guest": 0.65}}}}}, "doubts": ["Some of these results are doubtful; see the notes after them."], "notes_on_the_results": {"doubts": ["At charge 0 in cell 2, the film ends 0.08 eV lower in r²SCAN once the guest is taken out again, and that gain isn't counted.", "At charge +1 in cell 2, the film ends 0.08 eV lower in r²SCAN once the guest is taken out again, and that gain isn't counted.", "At charge +2 in cell 2, the film ends 0.08 eV lower in r²SCAN once the guest is taken out again, and that gain isn't counted."]}, "run_times": ["the guest's starting places, by geometry alone, 2 runs: 13 to 15 s each on 4 vCPUs (AMD EPYC).", "relaxations with a learned potential, and not DFT, 24 runs (111 atoms): 6 to 37 s each on one shared H100.", "relaxations at each charge, in r²SCAN at the searches' cutoff, in our DFT code, 2 runs (111 atoms): 7,997 to 10,520 s each on 16 vCPUs (Intel Xeon).", "relaxations at each charge, in r²SCAN at the searches' cutoff, in our DFT code, 15 runs (111 atoms): 467 to 5,511 s each on 4 vCPUs (AMD EPYC, AMD EPYC 9755, Intel Xeon).", "relaxations of the film with the guest taken out, in r²SCAN at the searches' cutoff, in our DFT code, 8 runs (110 atoms): 195 to 827 s each on 4 vCPUs (AMD EPYC, AMD EPYC 9755).", "single points in r²SCAN, with the search for lower states, in our DFT code, 8 runs (110 atoms): 87 to 503 s each on 8 vCPUs (AMD EPYC 9755).", "single points in r²SCAN, then r²SCAN+rVV10, then PBEsol, with the search for lower states, in our DFT code, 14 runs (110 to 111 atoms): 135 to 636 s each on 8 vCPUs (AMD EPYC 9755, Intel Xeon, Intel Xeon Platinum 8488C).", "single points in HSE06, then DD-PBE0, with the search for lower states, in our DFT code, 2 runs (110 atoms): 15 to 20 s each on one H200.", "single points in HSE06, then DD-PBE0, with the search for lower states, in our DFT code, 12 runs (111 atoms): 40 to 83 s each on one H100.", "the free atom in r²SCAN, in our DFT code (1 atoms): 29 s on 8 vCPUs (AMD EPYC).", "the free atom in r²SCAN+rVV10, in our DFT code (1 atoms): 34 s on 8 vCPUs (AMD EPYC).", "the free atom in PBEsol, in our DFT code (1 atoms): 9 s on 8 vCPUs (AMD EPYC).", "the free atom in HSE06, in our DFT code (1 atoms): 70 s on 8 vCPUs (AMD EPYC).", "the free atom in DD-PBE0, in our DFT code (1 atoms): 126 s on 8 vCPUs (AMD EPYC).", "the guest's own crystal, relaxed in r²SCAN, in our DFT code (2 atoms): 16 s on 8 vCPUs (AMD EPYC).", "the guest's own crystal, relaxed in r²SCAN+rVV10, in our DFT code (2 atoms): 17 s on 8 vCPUs (AMD EPYC).", "the guest's own crystal, relaxed in PBEsol, in our DFT code (2 atoms): 9 s on 8 vCPUs (AMD EPYC)."]}